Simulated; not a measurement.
{"formula": "Sr2CaSn5", "space_group": "Cmcm", "property": "Mössbauer parameters", "of": {"nucleus": "119Sn"}, "method": {"name": "r²SCAN", "program": "dft", "known_error": "In our tests its isomer shifts missed 27 measured ones by 0.12 mm/s on average, and its splittings were typically a quarter off, and too large for tin(II)."}, "notes": ["The parameters are for atoms at rest. Velocities are for the γ ray of 23.87 keV. The splitting has the sign of eQVzz, for the excited level's tabulated quadrupole moment Q of −132 mb (Stone, IAEA, INDC(NDS)-0833, 2021). A site's number counts its element's sites in the structure's order.", "The isomer shift is against CaSnO₃ or SnO₂, from the density at the nucleus by a straight line that is fitted to the measured shifts of 27 sites. How well it ranks similar crystals hasn't been tested.", "Spin–orbit coupling is left out, which can move the gradients at and beside Sn. In our tests it moved some heavy elements' by next to nothing, and Bi's in Bi₂Se₃ by over half.", "Where the asymmetry is near 1, the signs and Vzz's axis say little."], "structure": {"cell": {"a": 10.621, "b": 8.553, "c": 10.745}, "sites": [["Sr", "8e", 0.2018, 0, 0], ["Ca", "4c", 0, 0.3486, 0.25], ["Sn", "4c", 0, 0.959, 0.25], ["Sn", "8f", 0, 0.3174, 0.5499], ["Sn", "8g", 0.1988, 0.7107, 0.25]], "relaxed_in": "r²SCAN", "starting_structure": "a calculated one from the Materials Project"}, "values": {"sites": {"Sn1": {"isomer_shift_mm_per_s": 2.33, "quadrupole_splitting_mm_per_s": 0.77, "Vzz_1e21_V_per_m2": -9.3, "asymmetry": 0.02, "Vzz_axis": "along c"}, "Sn2": {"isomer_shift_mm_per_s": 2.22, "quadrupole_splitting_mm_per_s": 1.07, "Vzz_1e21_V_per_m2": 11.2, "asymmetry": 0.98}, "Sn3": {"isomer_shift_mm_per_s": 2.24, "quadrupole_splitting_mm_per_s": 0.2, "Vzz_1e21_V_per_m2": -2.12, "asymmetry": 0.85, "Vzz_axis": "at 59° to its shortest bond (to Sn)"}}, "mean_isomer_shift_mm_per_s": 2.25}, "ground_state": {"method": "r²SCAN", "program": "dft", "energy_above_hull_meV_per_atom": 36, "magnetic_order": "none"}, "notes_on_the_results": {"notes": ["At Sn2 the asymmetry is so near 1 that the quadrupole splitting and Vzz have no sign.", "By Löwdin's projections, Sn1's valence shell holds 1.45 s and 2.67 p electrons, of which the p orbital along the axis of Vzz holds 0.98 electrons, and the two across it 0.84 each on average; Sn2's valence shell holds 1.43 s and 2.74 p electrons, of which the p orbital along the axis of Vzz holds 0.80 electrons, and the two across it 0.97 each on average; Sn3's valence shell holds 1.44 s and 2.77 p electrons, of which the p orbital along the axis of Vzz holds 0.98 electrons, and the two across it 0.89 each on average. These counts move charge from anions to cations, so they compare only between sites with like neighbours, and to about 0.03 electron. In our tests an imbalance of under 0.2 electron followed the gradient poorly. In a few test crystals an s electron was worth about +3.6 mm/s of shift, and a p electron −0.4."]}, "run_times": {"this_property": ["r²SCAN single point with electric field gradients, 2 runs (16 atoms): 12 s (192 k-points) and 19 s (360 k-points) on 16 vCPUs (AMD EPYC).", "r²SCAN single point (16 atoms, 192 k-points): 18 s on 16 vCPUs (AMD EPYC).", "Together these used 13 vCPU-minutes."]}}